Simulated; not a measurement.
{"formula": "WCl4", "space_group": "C2/m", "property": "relaxed structure and ground state", "method": {"name": "BEEF-vdW", "program": "VASP 6.6.1", "in_general": "The crystal is relaxed with density functional theory in VASP, a plane-wave PAW code, using BEEF-vdW, a nonlocal van der Waals functional that was trained on molecules, solids and surfaces, with spin. DFT starts from a learned potential's guess (PET-MAD or PET-OMat) where that lies near the starting structure, and from the starting structure too where the guess goes far. A few collinear magnetic orders are tried wherever a moment survives, and the relaxation keeps the starting symmetry unless such an order lowers it. All this is at 0 K, for perfectly ordered crystals, without zero-point energy, spin–orbit coupling or a Hubbard U. VASP gives the energies, forces and stresses, and our own optimiser moves the atoms and the cell, with the stress corrected for the finite cutoff."}, "values": {"volume_Å3_per_atom": 26.18, "density_g_per_cm3": 4.13, "formation_energy_eV_per_atom": -0.951, "band_gap_eV": 0.29, "least_direct_gap_eV": 0.36, "magnetic_order": "none"}, "structure": {"cell": {"a": 12.527, "b": 6.548, "c": 8.38, "beta": 130.39}, "sites": [["W", "4g", 0, 0.2035, 0], ["Cl", "4i", 0.2062, 0, 0.1817], ["Cl", "4i", 0.3276, 0, 0.848], ["Cl", "8j", 0.0187, 0.2378, 0.2912]], "relaxed_in": "BEEF-vdW", "starting_structure": "a calculated one from the Materials Project", "before_relaxation": {"space_group": "C2/m", "cell": {"a": 12.186, "b": 6.467, "c": 8.289, "beta": 130.82}, "sites": [["W", "4g", 0, 0.2036, 0], ["Cl", "4i", 0.212, 0, 0.1833], ["Cl", "4i", 0.3233, 0, 0.8472], ["Cl", "8j", 0.0216, 0.2383, 0.295]]}}, "notes_on_the_results": {"notes": ["Relaxed WCl₄: space group C2/m, 10 atoms in the primitive cell, 26.18 Å³ per atom, 4.13 g/cm³", "Neighbours: W has 6 Cl (2 at 2.31, 2 at 2.38 and 2 at 2.55 Å) and 1 W at 2.67 Å [WCl₆ octahedron, uneven bonds, angles 81 to 112°]. Cl1 has 2 W at 2.38 Å (68° apart). Cl2 has 2 W at 2.55 Å (99° apart). Cl3 has 1 W at 2.31 Å.", "The strongest bonds, judged by their lengths, form chains, and the shortest contact between those is Cl–Cl at 3.80 Å.", "Formation energy: −0.951 eV per atom, from bcc W (space group Im-3m) and Cl₂ molecules.", "Magnetism: no moments. No lower state came from starting with parallel or opposed spins.", "Band gap (BEEF-vdW): 0.29 eV, indirect, from a point near k = (0, 0.71, 0) to the zone-boundary point k = (1, 0, −0.5). The least direct gap is 0.36 eV, at a point near k = (0, 0.69, 0). Here k is in the reciprocal axes of the conventional cell."]}, "run_times": {"this_calculation": ["VASP, BEEF-vdW single point, 4 runs (10 atoms): from 37 s (45 k-points, light settings) to 2.1 min (45 k-points, spin-polarised, light settings) on 16 vCPUs (Intel Xeon), summing to 5.6 min.", "The learned potential PET-OMat, finite-difference Hessian to precondition DFT's relaxation, 2 runs (10 atoms): 9 to 14 s each on 4 vCPUs (AMD EPYC).", "VASP, BEEF-vdW relaxation, 2 runs (10 atoms): 4.2 min (45 k-points, 5 steps) and 4.3 min (100 k-points, 3 steps) on 16 vCPUs (Intel Xeon).", "VASP, BEEF-vdW single point with band energies (10 atoms, 100 k-points, bands at 206 k-points): 4.1 min on 16 vCPUs (AMD EPYC).", "Together these used 4.9 vCPU-hours."]}}